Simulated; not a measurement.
{"formula": "Ag2Bi2NpS6", "space_group": "C2/m", "property": "relaxed structure and formation energy", "method": {"name": "r²SCAN+rVV10", "program": "dft", "known_error": "On compounds of Pa to Cm in our tests, with or without rVV10, it missed over 50 measured formation enthalpies by 0.07 to 0.08 eV per atom and 147 volumes by 2.2% on average."}, "notes": ["A learned potential took the relaxation's first steps, and DFT finished it. No distortion of lower symmetry was looked for, except any that an order of spins or orbitals brings, so the crystal may be unstable against one.", "The values with spin–orbit coupling rest on a further run, with no atom moved and the spins started along c. All the others leave it out. With Pa to Cm we haven't tested the coupling's effect on the formation energy against measurement, and it can differ much between functionals and between programs.", "The hull is built from a list of measured and predicted phases of these elements, in the same method. Most of those were relaxed by a learned potential and then loosely by DFT, which in a few left the potential's cell as it was.", "In our tests the cohesive energies of 22 transition metals missed by 0.4 eV per atom on average, and a compound carries its elements' errors in proportion.", "In our tests the cohesive energies of Th to Cm missed by up to 1 eV per atom.", "Without spin–orbit coupling, which lowers free atoms of Tl, Pb, Bi and Po, the cohesive energy is too high.", "A label such as S1 counts that element's sites, in the structure's order.", "Our list of phases has no other structure of this formula, so none was compared.", "A partly filled 5f shell has several states in r²SCAN, and a calculation can end in one that is up to 0.1 eV per atom above the lowest, with another gap and another ranking of the magnetic orders.", "The moments on neptunium are the spins alone, without the orbital moment, which opposes the spin and is usually as large or larger. The real moments on neptunium, and their order, may be quite different, or they may vanish.", "Neptunium has no stable isotope, so this crystal is radioactive.", "r²SCAN+rVV10 can choose the wrong magnetic order, or give one to a crystal that really has none."], "caution": "Some of these results are doubtful; see the notes after them.", "structure": {"cell": {"a": 7.032, "b": 12.064, "c": 6.475, "beta": 109.94}, "sites": [["Ag", "4g", 0, 0.1595, 0], ["Bi", "4h", 0, 0.3319, 0.5], ["Np", "2c", 0, 0, 0.5], ["S", "4i", 0.2387, 0, 0.252], ["S", "8j", 0.2389, 0.1644, 0.7494]], "relaxed_in": "r²SCAN+rVV10", "before_relaxation": {"source": "a calculated one from the Alexandria database", "space_group": "C2/m", "cell": {"a": 7.088, "b": 12.346, "c": 6.575, "beta": 101.49}, "sites": [["Ag", "4g", 0, 0.1203, 0], ["Bi", "4h", 0, 0.3302, 0.5], ["Np", "2c", 0, 0, 0.5], ["S", "4i", 0.2681, 0, 0.2653], ["S", "8j", 0.2007, 0.1638, 0.7302]]}}, "values": {"formation_energy_eV_per_atom": -0.725, "energy_above_hull_meV_per_atom": 22, "cohesive_energy_eV_per_atom": 3.89, "band_gap_eV": 0.79, "gap_is_direct": false, "least_direct_gap_eV": 0.8, "density_g_per_cm3": 6.84, "volume_Å3_per_atom": 23.47, "magnetic_order": "antiferromagnetic", "kind_of_order_is_decided_in_this_method": false, "net_moment_μB_per_formula_unit": 0.0, "formation_energy_with_spin_orbit_eV_per_atom": -0.659, "band_gap_with_spin_orbit_eV": 0.72, "dimensions_of_bonding": 3, "is_polar": false, "nearest_neighbours_Å": {"Np–S": 2.69, "Ag–S": 2.7, "Bi–S": 2.77}, "neighbours": {"Ag": "6 S (2 at 2.70, 2 at 2.71 and 2 at 2.91 Å) [AgS₆ octahedron, angles 85 to 93°]", "Bi": "6 S (2 at 2.77, 2 at 2.83 and 2 at 2.84 Å) [BiS₆ octahedron, angles 84 to 95°]", "Np": "6 S (2 at 2.69 and 4 at 2.74 Å) [NpS₆ octahedron]", "S1": "1 Np at 2.69 Å, 2 Ag at 2.70 Å and 2 Bi at 2.84 Å", "S2": "2 Ag at 2.71 and 2.91 Å, 1 Np at 2.74 Å and 2 Bi at 2.77 and 2.83 Å"}, "shortest_distances_of_other_pairs_Å": {"Ag–Np": 3.77, "Ag–Ag": 3.85, "Ag–Bi": 3.85}, "lowest_mixture_of_other_formulas": [{"formula": "AgBiS2", "space_group": "P3_121", "share_of_atoms": 0.727, "formation_energy_eV_per_atom": -0.332, "structure_is_from": "our own calculations"}, {"formula": "Np3S5", "space_group": "Pnma", "share_of_atoms": 0.182, "formation_energy_eV_per_atom": -2.07, "structure_is_from": "the Materials Project"}, {"formula": "NpS3", "space_group": "P2_1/m", "share_of_atoms": 0.091, "formation_energy_eV_per_atom": -1.421, "structure_is_by_analogy": true}], "energy_above_that_mixture_meV_per_atom": 22}, "notes_on_the_results": {"notes": ["The crystal's relaxation moved far from the starting structure.", "Through its 6 S, Ag shares edges with 3 Ag, 4 Bi and 2 Np, and corners with 4 Bi and 2 Np. Through its 6 S, Bi shares edges with 4 Ag, 3 Bi and 3 Np, and corners with 4 Ag. Through its 6 S, Np shares edges with 4 Ag and 6 Bi, and corners with 4 Ag.", "The formation energy is relative to fcc Ag, rhombohedral Bi, α-Np and orthorhombic S₈.", "The magnetic order is undecided, since the states that were compared may fill their orbitals differently.", "An earlier run with moments ended about 53 meV per atom below the ground state that is given, in a state of the electrons that the final runs didn't find again. So the crystal's energy is probably too high by about that, and the differences between its magnetic orders are in doubt.", "Its gap is called direct or indirect in the zone of the magnetic cell, which is twice as large as the crystal's primitive cell and folds its bands. r²SCAN puts the filled 5f levels of neptunium too high and the empty ones too low, so the real gap may be much wider than r²SCAN's.", "Spin–orbit coupling changes the gap by at most a third, and on average narrows the direct gaps by under a third of the least one, so the bands are taken not to be inverted by it."]}, "run_times": {"relaxation_and_ground_state": ["The learned potential PET-OMat, first guess at the structure, which DFT may not use (11 atoms): 8 s on 4 vCPUs (AMD EPYC).", "r²SCAN+rVV10 single point, 3 runs (11 atoms): from 54 s to 6.0 min (both of those: 80 k-points, light settings) on 4 vCPUs (Intel Xeon), summing to 9.0 min.", "r²SCAN+rVV10 single point, 31 runs (spin-polarised): from 20 s (11 atoms, 96 k-points, light settings) to 24 min (22 atoms, 90 k-points) on 16 vCPUs, summing to 78 min.", "r²SCAN+rVV10 relaxation, 9 runs (spin-polarised): from 83 s (11 atoms, 80 k-points, 8 steps) to 9.5 min (22 atoms, 24 k-points, 16 steps) on 16 vCPUs, summing to 37 min.", "r²SCAN+rVV10 relaxation, 3 runs (22 atoms, spin-polarised): from 5.7 min (90 k-points, 2 steps) to 7.9 min (50 k-points, 8 steps) on 32 vCPUs, summing to 20 min.", "r²SCAN+rVV10 relaxation, with its SCF unconverged, 4 runs (spin-polarised): from 2.5 min (11 atoms, 80 k-points) to 7.3 min (22 atoms, 90 k-points) on 16 vCPUs, summing to 15 min.", "r²SCAN+rVV10 single point with band energies, 5 runs (22 atoms, spin-polarised): from 98 s (24 k-points, bands at 12 k-points) to 21 min (90 k-points, bands at 184 k-points) on 16 vCPUs, summing to 47 min.", "r²SCAN+rVV10+SOC single point with band energies, 2 runs (22 atoms, 24 k-points): 14 min (bands at 12 k-points) and 47 min (with a search for the band edges over many further k-points) on 16 vCPUs.", "Together these used 75 vCPU-hours."]}}